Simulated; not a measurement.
{"formula": "CsAgAlF6", "space_group": "Pnma", "property": "electric field gradients and quadrupole couplings", "method": {"name": "r²SCAN", "program": "dft", "known_error": "In our tests on 74 crystals, none a known magnet or with a U, 83 quadrupole couplings lay typically 10% from the measured ones, but small ones can be far off, and in four salts with nearly degenerate d orbitals Fe's Mössbauer splittings were mostly 1.6 to 3 times too large."}, "notes": ["The gradients are for atoms at rest. Vzz is the tensor's principal value of largest size. A coupling is the size of eQVzz/h, for the isotope's tabulated quadrupole moment Q (Stone, IAEA, INDC(NDS)-0833, 2021). A site's number counts its element's sites in the structure's order.", "The gradients are those of the magnetic state, whose order, uneven filling of the orbitals or slight distortion can give a site a gradient or an asymmetry that the structure's symmetry forbids. Where it makes a site's atoms differ, the largest is given. An NQR line leaves out the hyperfine field of that order, which would split it.", "The remaining notes are on the crystal's structure and ground state.", "r²SCAN can choose the wrong magnetic order, or give one to a crystal that really has none."], "caution": "The crystal's structure or ground state is in some doubt; see the notes after the results.", "structure": {"cell": {"a": 7.346, "b": 7.231, "c": 10.349}, "sites": [["Cs", "4c", 0.0271, 0.25, 0.3701], ["Ag", "4c", 0.2062, 0.25, 0.7453], ["Al", "4a", 0, 0, 0], ["F", "4c", 0.0457, 0.25, 0.0034], ["F", "4c", 0.4526, 0.25, 0.8384], ["F", "8d", 0.1237, 0.516, 0.8501], ["F", "8d", 0.2083, 0.5376, 0.0872]], "relaxed_in": "r²SCAN", "starting_structure": "a measured one from the Crystallography Open Database"}, "values": {"sites": {"Cs": {"Vzz_1e21_V_per_m2": -4.06, "asymmetry": 0.03, "isotope": "133Cs", "quadrupole_coupling_size_MHz": 0.337, "highest_NQR_line_MHz": 0.072}, "Ag": {"Vzz_1e21_V_per_m2": 24.8, "asymmetry": 0.07}, "Al": {"Vzz_1e21_V_per_m2": 1.7, "asymmetry": 0.19, "Vzz_axis": "towards a neighbouring F", "isotope": "27Al", "quadrupole_coupling_size_MHz": 6.02, "highest_NQR_line_MHz": 1.79}, "F1": {"Vzz_1e21_V_per_m2": 10.5, "asymmetry": 0.08}, "F2": {"Vzz_1e21_V_per_m2": 16.0, "asymmetry": 0.45}, "F3": {"Vzz_1e21_V_per_m2": 6.81, "asymmetry": 0.76}, "F4": {"Vzz_1e21_V_per_m2": 7.59, "asymmetry": 0.41}}}, "ground_state": {"method": "r²SCAN", "program": "dft", "energy_above_hull_meV_per_atom": 0, "magnetic_order": "antiferromagnetic"}, "notes_on_the_results": {"notes": ["By Löwdin's projections, Al's p orbital along the axis of Vzz holds 0.37 electrons, and the two across it 0.38 each on average. These counts move charge from anions to cations, so they compare only between sites with like neighbours, and to about 0.03 electron. In our tests an imbalance of under 0.2 electron followed the gradient poorly.", "The remaining notes are on the crystal's structure and ground state.", "Without a U, the gap in r²SCAN of a compound with moments on an open d shell can be several times too narrow."]}, "run_times": {"this_property": ["r²SCAN single point with electric field gradients (36 atoms, 72 k-points, spin-polarised): 70 s on 16 vCPUs (AMD EPYC).", "r²SCAN single point (36 atoms, 72 k-points, spin-polarised): 93 s on 16 vCPUs (AMD EPYC).", "Together these used 43 vCPU-minutes."]}}